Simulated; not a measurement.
{"formula": "RbHgFe2Br8", "space_group": "P-1", "property": "orbital make-up of the electronic states", "method": {"name": "r²SCAN+U+rVV10 (U = 2.5 eV on Fe), with Löwdin's projections of the states", "program": "our DFT code", "known_error": "In our tests on eleven compounds of Cr to Ni, VASP's U, which acts on other orbitals than our DFT code's, gave the d states 1 to 9 points more of the valence edge, in one made the lowest empty state another band's, and moved the d states' centre up by up to 0.4 eV and the anion's p down by up to 0.6 in the five where those were compared, while another choice of orbitals often changes a share by 10 to 60% of itself."}, "notes": ["Our DFT code projects the states on free atoms' orbitals, made orthogonal by Löwdin's method, and our own script averages over energy, so counts and shares are approximate.", "A shell's centre is the mean energy of the middle 80% of its filled states, over all its element's atoms, and its marks are the means around their 10% and 90% points. Its count includes its share of the bonds, so a formally empty shell has one too.", "Energies are from the valence-band top, and states are counted down to −12 eV, or −17 for Rb 4p, Hg 5d and Br 4p. A shell may have gaps between its marks, so its centre is a mean and needn't be a level. Weight in a distant band can pull a mark far out, and the centre too.", "The U lowers the filled states of the shell that it acts on and raises the empty ones, so these figures depend on its size.", "The shares of the highest filled and the lowest empty state are means over any states that are degenerate with them. Those within 0.3 eV can differ, since a flatter band nearby can outweigh that state.", "The rest of the states lies in shells that aren't named, such as most elements' outer s, or in no orbital, as between the atoms. Most metals' empty p shells aren't projected on, so their neighbours' counts and shares take in part of that weight.", "These states are calculated without spin–orbit coupling, which would split Br 4p, Hg 5d and Rb 4p.", "The remaining notes are on the crystal's structure and ground state.", "In our tests on five chlorides and bromides, the gap in r²SCAN with a U was up to 1.5 eV too narrow.", "r²SCAN+U+rVV10 can choose the wrong magnetic order, or give one to a crystal that really has none.", "With a U, an order of the d orbitals can distort a crystal far more than it really does."], "caution": "The crystal's structure or ground state is in some doubt; see the notes after the results.", "structure": {"cell": {"a": 6.568, "b": 12.751, "c": 20.094, "alpha": 77.12, "beta": 88.39, "gamma": 77.77}, "sites": [["Rb", "2i", 0.079, 0.8435, 0.2511], ["Rb", "2i", 0.4025, 0.6271, 0.7499], ["Hg", "1a", 0, 0, 0], ["Hg", "1e", 0.5, 0.5, 0], ["Hg", "2i", 0.2717, 0.8061, 0.4927], ["Fe", "2i", 0.0119, 0.3607, 0.8923], ["Fe", "2i", 0.2126, 0.3893, 0.6084], ["Fe", "2i", 0.2569, 0.1306, 0.3838], ["Fe", "2i", 0.4462, 0.1533, 0.1151], ["Br", "2i", 0.1188, 0.6498, 0.4016], ["Br", "2i", 0.1199, 0.1507, 0.9069], ["Br", "2i", 0.1237, 0.2493, 0.2789], ["Br", "2i", 0.1417, 0.634, 0.9932], ["Br", "2i", 0.1433, 0.129, 0.5018], ["Br", "2i", 0.1526, 0.0714, 0.1228], ["Br", "2i", 0.1638, 0.5763, 0.6078], ["Br", "2i", 0.1648, 0.5841, 0.216], ["Br", "2i", 0.325, 0.9351, 0.3717], ["Br", "2i", 0.3302, 0.3443, 0.1099], ["Br", "2i", 0.3431, 0.417, 0.8882], ["Br", "2i", 0.3463, 0.9228, 0.7862], ["Br", "2i", 0.3701, 0.8457, 0.6108], ["Br", "2i", 0.3749, 0.2821, 0.711], ["Br", "2i", 0.3946, 0.3664, 0.5055], ["Br", "2i", 0.4091, 0.8626, 0.9915]], "relaxed_in": "r²SCAN+U+rVV10 (U = 2.5 eV on Fe)", "starting_structure": "a calculated one from the Alexandria database"}, "values": {"filled_shells": {"Rb 4p": {"electrons_per_atom": 6.0, "centre_eV": -9.72, "lower_mark_eV": -9.8, "upper_mark_eV": -9.6}, "Hg 5d": {"electrons_per_atom": 10.0, "centre_eV": -6.15, "lower_mark_eV": -6.6, "upper_mark_eV": -4.9}, "Fe 3d": {"electrons_per_atom": 6.1, "centre_eV": -4.76, "lower_mark_eV": -6.8, "upper_mark_eV": -1.1}, "Br 4p": {"electrons_per_atom": 5.5, "centre_eV": -1.99, "lower_mark_eV": -4.0, "upper_mark_eV": -0.8}}, "shares_within_0.3_eV_of_the_valence_band_top_percent": {"Fe 3d": 64, "Br 4p": 32, "Hg 5d": 1, "the rest": 3}, "shares_within_0.3_eV_of_the_conduction_band_bottom_percent": {"Fe 3d": 75, "Br 4p": 21, "the rest": 5}, "shares_of_the_highest_filled_state_percent": {"Fe 3d": 64, "Br 4p": 34, "Hg 5d": 1, "the rest": 1}, "shares_of_the_lowest_empty_state_percent": {"Fe 3d": 68, "Br 4p": 21, "the rest": 10}}, "ground_state": {"method": "r²SCAN+U+rVV10", "program": "our DFT code", "energy_above_hull_meV_per_atom": 70, "magnetic_order": "antiferromagnetic"}, "notes_on_the_results": {"notes": ["The highest energy at which Rb 4p holds most of the states is −9.53 eV, and the next band begins 2.65 eV above that.", "The remaining notes are on the crystal's structure and ground state.", "The crystal's relaxation began in space group C2/m with 12 atoms in the primitive cell, and didn't keep that symmetry.", "The electrons with a U may settle in several states, and this is the lowest that a search found in this cell."]}, "run_times": {"this_property": ["Our DFT code, r²SCAN+U+rVV10 single point with density of states (48 atoms, 36 k-points, 135-point k-mesh for the density of states, spin-polarised): 59 min on 16 vCPUs (Intel Xeon)."]}}